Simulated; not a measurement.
{"formula": "Fe4O5", "space_group": "Cmcm", "property": "quasiparticle band gap", "method": {"name": "G₀W₀ from HSE06, without phonons or spin–orbit coupling", "program": "VASP 6.6.1", "known_error": "In our tests on 15 magnetic insulators of 3d metals, G₀W₀ from HSE06 was within 0.45 eV of the measured gap, mostly an optical one, in five of divalent manganese, and 0.8 to 1.8 eV too wide in the others, but in one more, which r²SCAN leaves nearly without a gap, it was 1.1 eV too narrow."}, "notes": ["The d orbitals of Fe are filled as in the ground state, but neither HSE06 nor G₀W₀ has a U.", "VASP gives the quasiparticle levels, in the ground state's magnetic order, and our own scripts extrapolate them in k-points and basis and interpolate them between k-points.", "The remaining notes are on the crystal's structure and ground state.", "In our tests on oxides, the gap in r²SCAN with a U missed measured ones by 0.5 eV on average, and was about as often too wide as too narrow.", "r²SCAN+U can choose the wrong magnetic order, or give one to a crystal that really has none."], "caution": "The crystal's structure or ground state is in some doubt; see the notes after the results.", "values": {"band_gap_eV": null, "numerical_error_eV": 0.38}, "structure": {"cell": {"a": 2.885, "b": 9.946, "c": 12.593}, "sites": [["Fe", "4a", 0, 0, 0], ["Fe", "4c", 0, 0.4944, 0.25], ["Fe", "8f", 0, 0.2625, 0.6156], ["O", "4c", 0, 0.8458, 0.25], ["O", "8f", 0, 0.0793, 0.1484], ["O", "8f", 0, 0.3654, 0.0358]], "relaxed_in": "r²SCAN+U (U = 2.5 eV on Fe)", "starting_structure": "a measured one from the Crystallography Open Database"}, "ground_state": {"method": "r²SCAN+U", "program": "our DFT code", "energy_above_hull_meV_per_atom": 68, "band_gap_eV": 0.96, "magnetic_order": "antiferromagnetic", "kind_of_order_is_decided_in_this_method": false}, "notes_on_the_results": {"notes": ["The gap is roughly 1.2 eV, but its numerical error is too large for it to be given as a value.", "By their charge within the atoms' spheres, at the nearest k-points that were calculated, the states at the top are 84% Fe d, and those at the bottom 80% Fe d. In these runs HSE06's own gap is 1.48 eV. The electrons' permittivity ε∞, in the RPA on HSE06's orbitals, is 5.5 on the finest mesh. The quasiparticles' weights Z are 0.65 at the top and 0.66 at the bottom.", "Convergence: meshes of 3 and 6 k-points, with the screening and the empty bands cut off at 100 eV, put the two edge states 1.42 eV apart. Extrapolating the mesh changes that by +0.04 eV, and extrapolating the basis by −0.29 eV. These steps are numerical, and only their sum is G₀W₀'s gap. The basis's effect was found by G₀W₀ from r²SCAN+U on a coarse mesh, in the chemical cell with parallel spins, with cutoffs of up to 320 eV, and carried to these states by a fit on their orbitals. The gap's numerical error is about ±0.38 eV, mostly from interpolating between the mesh's k-points.", "The remaining notes are on the crystal's structure and ground state.", "An atom of Fe has a shortest bond of 2.03 Å, against 2.20 in the starting structure.", "The lowest calculated mixture of competing phases rests on the fitted energy of Fe, with which that metal's compounds are usually off by 0.1 eV for each of its atoms, and seldom by over 0.3. Alloys and other metal-rich compounds of Fe are left out in r²SCAN+U, and one of them might lower the mixture.", "The magnetic order is undecided, since the lowest states are too close to rank with confidence.", "In its magnetic order, a distortion shifts atoms by up to 0.03 Å, which is averaged out in the structure that is given."]}, "run_times": {"this_property": ["Our DFT code, r²SCAN+U single point with band energies (36 atoms, 126 k-points, bands at 3 k-points, spin-polarised): 30 s on 16 vCPUs (AMD EPYC)."]}}